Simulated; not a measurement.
{"formula": "MgSO3", "space_group": "P2_1/c", "property": "orbital make-up of the electronic states", "method": {"name": "r²SCAN, with Löwdin's projections of the states", "program": "our DFT code", "known_error": "In our tests on 61 crystals, our DFT code and VASP agreed within 0.05 eV on a centre and 1 point on a share nine times in ten, but another choice of orbitals often changes a share by 10 to 60% of itself, and typically moves a centre by 0.1 eV, or by 0.3 for an early metal's d and 0.7 for a metal's p."}, "notes": ["Our DFT code projects the states on free atoms' orbitals, made orthogonal by Löwdin's method, and our own script averages over energy, so counts and shares are approximate.", "A shell's centre is the mean energy of the middle 80% of its filled states, over all its element's atoms, and its marks are the means around their 10% and 90% points. Its count includes its share of the bonds, so a formally empty shell has one too.", "What a shell has below the lowest energy that is counted, as in the 2s bands of N, O and F, is left out, so its count can be short.", "Energies are from the valence-band top, and states are counted down to −12 eV. A shell may have gaps between its marks, so its centre is a mean and needn't be a level. Weight in a distant band can pull a mark far out, and the centre too.", "The shares of the highest filled and the lowest empty state are means over any states that are degenerate with them. Those within 0.3 eV can differ, since a flatter band nearby can outweigh that state.", "The rest of the states lies in shells that aren't named, such as most elements' outer s, or in no orbital, as between the atoms. Most metals' empty p shells aren't projected on, so their neighbours' counts and shares take in part of that weight.", "The remaining notes are on the crystal's structure and ground state.", "The gap in r²SCAN is typically 20 to 30% too narrow, by our tests."], "values": {"filled_shells": {"S 3p": {"electrons_per_atom": 2.1, "centre_eV": -5.31, "lower_mark_eV": -7.5, "upper_mark_eV": -0.4}, "O 2p": {"electrons_per_atom": 5.0, "centre_eV": -3.68, "lower_mark_eV": -7.6, "upper_mark_eV": -1.1}}, "shares_within_0.3_eV_of_the_valence_band_top_percent": {"O 2p": 60, "S 3p": 22, "the rest": 18}, "shares_within_0.3_eV_of_the_conduction_band_bottom_percent": {"S 3p": 50, "O 2p": 22, "the rest": 28}, "shares_of_the_highest_filled_state_percent": {"O 2p": 56, "S 3p": 24, "the rest": 20}, "shares_of_the_lowest_empty_state_percent": {"S 3p": 56, "O 2p": 22, "the rest": 21}}, "structure": {"cell": {"a": 4.294, "b": 8.72, "c": 6.426, "beta": 92.55}, "sites": [["Mg", "4e", 0.2281, 0.2251, 0.4652], ["S", "4e", 0.254, 0.5715, 0.2918], ["O", "4e", 0.0925, 0.1144, 0.1841], ["O", "4e", 0.2436, 0.1006, 0.7403], ["O", "4e", 0.3147, 0.652, 0.085]], "relaxed_in": "r²SCAN", "starting_structure": "a calculated one from the Materials Project"}, "ground_state": {"method": "r²SCAN", "program": "our DFT code", "energy_above_hull_meV_per_atom": 106, "magnetic_order": "none"}, "notes_on_the_results": {"notes": ["The remaining notes are on the crystal's structure and ground state.", "Another structure of this formula, one from the Materials Project in space group R-3, lies 29 meV per atom below the crystal."]}, "run_times": {"this_property": ["Our DFT code, r²SCAN single point with density of states (20 atoms, 72 k-points, 819-point k-mesh for the density of states): 50 s on 16 vCPUs (Intel Xeon)."]}}